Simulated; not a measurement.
{"formula": "Al7BN8", "space_group": "Cm", "property": "core-level shift in X-ray photoemission", "of": {"line": "Al 2p", "reference": "aluminium, in space group 225"}, "method": {"name": "r²SCAN without spin–orbit coupling, with a core electron taken out of one atom in a supercell of 64 atoms, and the valence electrons relaxed (ΔSCF). Our own script subtracts the reference crystal's result", "program": "VASP 6.6.1, with our DFT code and pydefect 0.10.1 for a charged supercell's images", "known_error": "In our tests on 31 lines of mostly covalent crystals with a gap and no oxygen or halogen, it missed the measured shifts by 0.3 eV on average, usually too high, and by about 0.9 in diamond, AlN and ZnS, while in ionic oxides most shifts were about 1 eV too high."}, "notes": ["The hole leaves the supercell charged. The screening part includes a correction of +0.56 eV for its periodic images, with the electrons' permittivity of 4.3 to 4.4 that our DFT code gives in r²SCAN.", "Counted from the valence band's top, as the known error's measurements of such crystals are too, a shift tells as much of that top as of the atom's charge. Counted from the Fermi level, as most spectra are, the line would lie higher by up to that top's real distance from the conduction band. The top is r²SCAN's, whose error differs between kinds of state, so a small shift between two crystals with unlike tops may be the functional's.", "The sites of Al are numbered as the structure lists them, and a value without a site is the mean over its atoms.", "A positive shift is a higher binding energy than the reference's. The initial-state part is from the level's depth in the ground state, and the screening part is positive where the hole is screened less well than in the reference. Satellites, vibrations and surfaces are left out.", "The level's depth is from the crystal's own cell, and the screening part from two runs of the supercell with the same settings, with the hole and without. There the hole's atom is a species of its own, and the others may have softer PAW files.", "The reference was calculated at its measured structure.", "The remaining notes are on the crystal's structure and ground state.", "The gap in r²SCAN is typically 20 to 30% too narrow, by our tests."], "values": {"binding_energy_from_the_valence_band_top_eV": 71.35, "binding_energy_shift_eV": -1.35, "initial_state_part_eV": -3.2, "screening_part_eV": 1.85, "binding_energy_from_the_valence_band_top_by_site_eV": {"Al1": 71.26, "Al2": 71.27, "Al3": 71.26, "Al4": 71.33, "Al5": 71.5}, "binding_energy_shift_by_site_eV": {"Al1": -1.44, "Al2": -1.44, "Al3": -1.44, "Al4": -1.38, "Al5": -1.2}, "initial_state_part_by_site_eV": {"Al1": -3.3, "Al2": -3.28, "Al3": -3.3, "Al4": -3.22, "Al5": -3.03}, "screening_part_by_site_eV": {"Al1": 1.85, "Al2": 1.85, "Al3": 1.86, "Al4": 1.85, "Al5": 1.83}, "counted_from": "the valence band's top", "reference_counted_from": "the Fermi level"}, "structure": {"cell": {"a": 9.765, "b": 6.091, "c": 7.182, "beta": 132.7}, "sites": [["Al", "2a", 0, 0, 0], ["Al", "2a", 0.0951, 0, 0.6771], ["Al", "2a", 0.5158, 0, 0.004], ["Al", "4b", 0.2637, 0.2519, 0.5113], ["Al", "4b", 0.3422, 0.2446, 0.1726], ["B", "2a", 0.5887, 0, 0.6741], ["N", "2a", 0.3235, 0, 0.0039], ["N", "2a", 0.4203, 0, 0.6709], ["N", "2a", 0.7938, 0, 0.9766], ["N", "2a", 0.9055, 0, 0.6749], ["N", "4b", 0.0727, 0.2707, 0.5221], ["N", "4b", 0.1504, 0.2458, 0.1743]], "relaxed_in": "r²SCAN", "starting_structure": "an ordered model of a disordered alloy, made by putting other elements into a structure from the Materials Project or the Crystallography Open Database and relaxing it with the learned potential PET-OMat"}, "ground_state": {"method": "r²SCAN", "program": "our DFT code", "energy_above_hull_meV_per_atom": 136, "magnetic_order": "none"}, "run_times": {"this_property": ["Our DFT code, r²SCAN DFPT permittivity and Born charges with their ground state (16 atoms, 4×4×4 k-mesh, 4×4×4 k-mesh for the density and further k-points of its own for the field's response): 9 s on 16 vCPUs (AMD EPYC).", "pydefect, image-charge correction: 1 s on 4 vCPUs (AMD EPYC).", "Its runs, timed or not, include those on its reference."]}}